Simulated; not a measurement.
{"formula": "Rb4SnO4", "space_group": "P-1", "property": "phonon spectrum", "method": {"name": "harmonic phonons by finite displacements in r²SCAN", "program": "The DFT code for the forces and phonopy 4.13 for the interpolation, with our own scripts for the force constants and sums", "known_error": "In our tests of r²SCAN on insulators without moments, the highest optical frequency at Γ, without any longitudinal shift, was typically 1.3% from the measured one (91 crystals) and the entropy at 298 K 1.2% (62), with nine in ten within about 6 and 4%, but one soft polar mode was 30% too low."}, "notes": ["The force constants are from frozen waves at 8 distinct wavevectors, on a superlattice that is at least 13 Å across.", "The LO–TO splitting is from Born charges and ε∞ found by perturbation theory with r²SCAN.", "The optical frequencies at Γ are without the shift of the longitudinal modes.", "The sums over the modes are given whether or not the crystal survives to each temperature, and leave out anharmonicity and thermal expansion.", "An instability between the calculated wavevectors could be missed, as could a weak one to a uniform strain.", "The Debye temperature is that of a Debye spectrum with the same mean frequency, and can lie far from the usual one, which rests on the sound waves.", "The dispersion's lines are in the reciprocal axes of the conventional cell, and run from Γ up to the wave that doubles the primitive cell. A point with * is interpolated, which is least sure for the lowest branches, and can make a real mode imaginary. At ζ = 0 the longitudinal modes have their shift for that direction.", "Wavevectors q are in the reciprocal axes of the conventional cell.", "The values leave out spin–orbit coupling.", "The remaining notes are on the crystal's structure and ground state.", "The gap in r²SCAN is typically 20 to 30% too narrow, by our tests."], "values": {"has_imaginary_modes": false, "highest_frequency_cm-1": 646, "optical_frequencies_at_gamma_cm-1": [42, 45, 50, 58, 61, 61, 65, 65, 69, 72, 75, 77, 81, 85, 88, 91, 94, 95, 103, 107, 110, 115, 121, 122, 128, 131, 134, 153, 153, 157, 171, 179, 181, 231, 240, 252, 256, 261, 269, 281, 284, 302, 309, 576, 577, 577, 587, 599, 615, 635, 635], "highest_longitudinal_frequency_at_gamma_cm-1": 646, "frequencies_at_zone_boundary_cm-1": {"q = (0, 0, 1/2)": [25, 28, 33, 37, 44, 49, 50, 54, 61, 64, 67, 70, 71, 72, 76, 81, 84, 86, 87, 95, 101, 102, 106, 112, 119, 120, 131, 131, 133, 142, 153, 155, 158, 169, 178, 182, 239, 243, 256, 262, 266, 274, 283, 291, 310, 319, 577, 577, 585, 589, 620, 623, 635, 638], "q = (0, 1/2, 1/2)": [30, 40, 41, 45, 51, 54, 58, 60, 65, 66, 67, 67, 73, 73, 78, 81, 88, 89, 97, 100, 103, 104, 108, 112, 114, 114, 118, 119, 126, 130, 152, 156, 157, 168, 178, 181, 228, 237, 254, 257, 265, 280, 290, 291, 315, 317, 576, 580, 592, 598, 606, 621, 635, 635], "q = (1/2, 1/2, 0)": [33, 42, 44, 45, 51, 53, 55, 58, 58, 65, 69, 70, 75, 77, 80, 80, 83, 83, 87, 90, 95, 102, 107, 115, 117, 119, 120, 128, 130, 131, 150, 156, 160, 164, 167, 174, 228, 232, 249, 256, 270, 275, 280, 303, 315, 327, 578, 581, 584, 601, 603, 618, 634, 639], "q = (1/2, 1/2, 1/2)": [36, 39, 42, 48, 49, 55, 55, 56, 60, 62, 68, 69, 72, 76, 80, 83, 86, 88, 90, 94, 102, 103, 107, 110, 112, 116, 118, 120, 132, 132, 152, 154, 160, 166, 171, 173, 232, 236, 246, 251, 259, 283, 289, 301, 312, 326, 577, 583, 587, 595, 602, 620, 635, 639], "q = (1/2, 0, 0)": [36, 44, 47, 49, 53, 55, 58, 59, 63, 64, 69, 72, 76, 78, 82, 83, 84, 91, 92, 93, 95, 96, 106, 112, 119, 120, 122, 125, 128, 133, 157, 157, 160, 169, 172, 177, 228, 239, 244, 250, 274, 284, 285, 289, 315, 324, 576, 582, 592, 594, 610, 620, 634, 636], "q = (0, 1/2, 0)": [36, 41, 43, 44, 52, 53, 57, 59, 60, 62, 66, 70, 75, 76, 81, 82, 85, 90, 90, 93, 99, 100, 106, 112, 116, 122, 124, 126, 127, 132, 152, 156, 158, 165, 176, 179, 230, 236, 250, 250, 264, 287, 292, 294, 310, 321, 577, 585, 585, 596, 608, 622, 634, 637], "q = (1/2, 0, 1/2)": [41, 42, 44, 46, 53, 53, 57, 62, 65, 66, 67, 68, 69, 76, 83, 85, 85, 94, 96, 98, 100, 104, 107, 110, 111, 115, 121, 121, 131, 131, 156, 156, 162, 169, 172, 176, 231, 232, 246, 268, 269, 280, 281, 288, 309, 327, 574, 582, 593, 596, 603, 622, 634, 638]}, "dispersion_cm-1": {"(ζ, 0, 0)": {"ζ = 0": [0, 0, 0, 42, 45, 52, 58, 61, 62, 65, 65, 69, 72, 75, 77, 81, 85, 88, 92, 94, 95, 103, 108, 115, 120, 121, 128, 130, 134, 144, 153, 153, 157, 171, 179, 181, 231, 243, 253, 256, 262, 269, 284, 301, 309, 325, 577, 577, 587, 587, 615, 625, 635, 641], "ζ = 1/4*": [24, 25, 45, 47, 47, 54, 57, 59, 61, 63, 66, 70, 72, 75, 80, 81, 86, 90, 91, 92, 94, 103, 112, 114, 116, 121, 123, 128, 132, 139, 155, 156, 160, 168, 175, 181, 230, 243, 245, 252, 265, 279, 286, 297, 311, 325, 577, 580, 588, 591, 611, 624, 634, 639], "ζ = 1/2": [36, 44, 47, 49, 53, 55, 58, 59, 63, 64, 69, 72, 76, 78, 82, 83, 84, 91, 92, 93, 95, 96, 106, 112, 119, 120, 122, 125, 128, 133, 157, 157, 160, 169, 172, 177, 228, 239, 244, 250, 274, 284, 285, 289, 315, 324, 576, 582, 592, 594, 610, 620, 634, 636]}, "(0, ζ, 0)": {"ζ = 0": [0, 0, 0, 42, 45, 52, 58, 61, 61, 65, 66, 69, 73, 75, 77, 81, 86, 88, 91, 94, 95, 103, 107, 110, 115, 121, 125, 128, 134, 147, 153, 154, 159, 171, 179, 181, 231, 241, 256, 259, 267, 269, 284, 298, 309, 321, 576, 577, 587, 599, 615, 622, 635, 636], "ζ = 1/4*": [23, 27, 38, 44, 48, 54, 56, 59, 61, 62, 67, 70, 75, 76, 79, 81, 86, 88, 88, 92, 96, 106, 107, 110, 116, 120, 124, 125, 132, 142, 153, 154, 159, 168, 179, 180, 231, 237, 249, 257, 265, 277, 290, 297, 310, 321, 576, 580, 587, 598, 611, 622, 634, 636], "ζ = 1/2": [36, 41, 43, 44, 52, 53, 57, 59, 60, 62, 66, 70, 75, 76, 81, 82, 85, 90, 90, 93, 99, 100, 106, 112, 116, 122, 124, 126, 127, 132, 152, 156, 158, 165, 176, 179, 230, 236, 250, 250, 264, 287, 292, 294, 310, 321, 577, 585, 585, 596, 608, 622, 634, 637]}, "(0, 0, ζ)": {"ζ = 0": [0, 0, 0, 42, 45, 51, 58, 61, 62, 65, 65, 69, 72, 75, 77, 81, 85, 88, 91, 94, 95, 103, 108, 113, 115, 121, 128, 130, 134, 142, 153, 156, 158, 171, 179, 181, 231, 245, 256, 260, 269, 274, 284, 293, 309, 318, 577, 577, 587, 588, 615, 627, 635, 638], "ζ = 1/4*": [14, 16, 28, 41, 43, 49, 53, 55, 60, 65, 67, 70, 74, 77, 79, 81, 82, 87, 88, 94, 97, 101, 106, 113, 118, 122, 128, 131, 133, 142, 153, 157, 158, 170, 178, 182, 235, 245, 255, 261, 268, 274, 284, 292, 309, 319, 577, 577, 585, 588, 617, 625, 635, 638], "ζ = 1/2": [25, 28, 33, 37, 44, 49, 50, 54, 61, 64, 67, 70, 71, 72, 76, 81, 84, 86, 87, 95, 101, 102, 106, 112, 119, 120, 131, 131, 133, 142, 153, 155, 158, 169, 178, 182, 239, 243, 256, 262, 266, 274, 283, 291, 310, 319, 577, 577, 585, 589, 620, 623, 635, 638]}}, "density_of_states": {"bin_width_cm-1": 40, "percent_of_modes": [3, 24, 20, 13, 6, 3, 8, 6, 2, 0, 0, 0, 0, 0, 7, 7, 0]}, "mean_frequency_cm-1": 204, "mean_frequency_by_element_cm-1": {"Rb": 84, "Sn": 188, "O": 329}, "debye_temperature_of_the_mean_frequency_K": 392, "widest_gap_cm-1": 242, "branch_groups": [{"branches": 36, "range_cm-1": [0, 184], "kinetic_energy_percent": {"Rb": 66, "O": 22, "Sn": 12}}, {"branches": 10, "range_cm-1": [227, 332], "kinetic_energy_percent": {"O": 91}}, {"branches": 8, "range_cm-1": [574, 646], "kinetic_energy_percent": {"O": 90}}], "zero_point_energy_meV_per_atom": 38.0, "vibrational_free_energy_meV_per_atom": {"50 K": 37, "100 K": 31, "200 K": 9, "298 K": -23, "600 K": -163, "1000 K": -407}, "vibrational_entropy_J_per_K_mol_atoms": {"50 K": 6.1, "100 K": 14.9, "200 K": 27.3, "298 K": 35.8, "600 K": 52.1, "1000 K": 64.6}, "isochoric_heat_capacity_J_per_K_mol_atoms": {"50 K": 9.5, "100 K": 15.5, "200 K": 20.2, "298 K": 22.2, "600 K": 24.1, "1000 K": 24.6}, "isochoric_specific_heat_at_298_K_J_per_g_K": 0.381, "mean_on_site_force_constant_N_per_m": {"Rb": 42, "Sn": 457, "O": 137}, "rms_displacement_along_one_axis_at_298_K_Å": {"Rb": 0.147, "Sn": 0.106, "O": 0.147}, "rms_displacement_along_one_axis_at_0_K_Å": {"Rb": 0.053, "Sn": 0.038, "O": 0.071}, "rms_displacement_by_axis_at_298_K_Å": {"Rb": {"a": 0.141, "b": 0.147, "c": 0.153}, "Sn": {"a": 0.103, "b": 0.105, "c": 0.11}, "O": {"a": 0.144, "b": 0.146, "c": 0.152}}}, "structure": {"cell": {"a": 6.787, "b": 6.816, "c": 10.127, "alpha": 71.57, "beta": 79.09, "gamma": 66.5}, "sites": [["Rb", "2i", 0.2139, 0.4658, 0.1217], ["Rb", "2i", 0.2371, 0.2633, 0.5318], ["Rb", "2i", 0.2572, 0.9114, 0.3374], ["Rb", "2i", 0.278, 0.0065, 0.9426], ["Sn", "2i", 0.2747, 0.6564, 0.7475], ["O", "2i", 0.039, 0.7999, 0.8745], ["O", "2i", 0.1266, 0.6632, 0.5957], ["O", "2i", 0.4497, 0.3529, 0.8505], ["O", "2i", 0.4613, 0.8348, 0.6881]], "relaxed_in": "r²SCAN", "starting_structure": "a measured one from the Crystallography Open Database"}, "ground_state": {"method": "r²SCAN", "program": "dft", "energy_above_hull_meV_per_atom": 0, "magnetic_order": "none"}, "notes_on_the_results": {"notes": ["The zone's boundary is listed only where a wave doubles the cell. The softest mode there has 75% of its kinetic energy on Rb and 15% on Sn. Rb moves furthest."]}, "run_times": {"this_property": ["r²SCAN single point, 244 runs: from 8 s (18 atoms, 48 k-points) to 30 s (36 atoms, 24 k-points) on 16 vCPUs (AMD EPYC), summing to 80 min.", "r²SCAN DFPT permittivity and Born charges with their ground state (18 atoms, 48 k-points, further k-points of its own for the field's response): 45 s on 16 vCPUs (AMD EPYC).", "phonopy, phonon spectrum and thermal properties from given force constants (18 atoms): 7 s on 4 vCPUs (AMD EPYC).", "phonopy, phonon density of states from given force constants (18 atoms): 3 s on 4 vCPUs (AMD EPYC).", "phonopy, phonon dispersion from given force constants (18 atoms): 2 s on 4 vCPUs (AMD EPYC).", "Together these used 21 vCPU-hours."]}}